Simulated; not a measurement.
{"formula": "Pd7O8", "space_group": "Pm-3", "property": "magnetic ground state among collinear orders", "method": {"name": "r²SCAN", "program": "dft", "known_error": "On oxides and halides that come out as metals without a U in our tests, it told rightly whether a magnet has a net moment or is an antiferromagnet in 25 of 44, and gave moments to 32 of 38 that have no magnetic order. Its competing phases and elements may have used any of our builds. Put on one zero, their energies agreed within 0.13 meV per atom in nine of ten, but about one magnetic run in fifty ended in another state."}, "notes": ["The moments are spins alone, and a site's is that within a sphere whose radius is about 0.4 of its atom's shortest bond.", "A label such as Pd1 counts that element's sites, in the structure's order.", "Without a U, r²SCAN can turn an insulating oxide or halide with moments into a metal.", "r²SCAN can give a metal moments that are too large, or that the real one lacks, and can choose the wrong order."], "caution": "Some of these results are doubtful; see the notes after them.", "structure": {"cell": {"a": 5.673}, "sites": [["Pd", "1a", 0, 0, 0], ["Pd", "6f", 0.2529, 0, 0.5], ["O", "8i", 0.2361, 0.2361, 0.2361]], "relaxed_in": "r²SCAN", "starting_structure": "a calculated one from the Materials Project"}, "values": {"magnetic_order": "ferromagnetic", "kind_of_order_is_decided_in_this_method": true, "net_moment_μB_per_formula_unit": 3.36, "magnetisation_T": 0.21, "site_moments_μB": {"Pd1": 1.44, "Pd2": 0.08, "O": 0.16}, "spin_polarisation_at_fermi_level_percent": -1, "list_of_orders": [{"order": "parallel spins", "energy_meV_per_magnetic_atom": 0}, {"order": "spins opposed in 1/3 of the Pd1–Pd1 pairs at 5.67 Å", "energy_meV_per_magnetic_atom": 4.4}, {"order": "spins opposed in all of the Pd1–Pd1 pairs at 5.67 Å", "energy_meV_per_magnetic_atom": 7.5}, {"order": "no moments", "energy_meV_per_magnetic_atom": 821}]}, "ground_state": {"method": "r²SCAN", "program": "dft", "energy_above_hull_meV_per_atom": 73}, "notes_on_the_results": {"notes": ["By their coarse meshes of k-points, the list's energies can be several meV off.", "The polarisation is averaged over about 0.1 eV, and is negative since it favours the minority spin.", "This is the lowest state found from 18 collinear starts. The list's distances and energies, per magnetic atom, are from rougher runs with fewer k-points, on the structure relaxed from parallel spins. With the full k-points, and relaxed only where that promised a gain, the best other state lies 4.5 meV per magnetic atom higher. The atoms that count as magnetic here are 1/7 of the Pd."]}}